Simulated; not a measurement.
{"formula": "NbHTe2", "space_group": "R3m", "property": "band gap under pressure", "method": {"name": "r²SCAN+rVV10, from cells of slightly less and more volume with the shape and atoms relaxed, at 0 K", "program": "dft", "known_error": "In our tests of r²SCAN on nine mostly stiff crystals without moments, the gap's dE/d ln V was on average 1.0 eV from the measured one and its dE/dP 7 meV per GPa, though a soft crystal's error per GPa can be many times that."}, "notes": ["Its molecules, chains or layers are only weakly bound to one another, so the modulus, and any slope per GPa, is rough.", "The slopes leave out spin–orbit coupling, which can change them.", "The remaining notes are on the crystal's structure and ground state.", "Without spin–orbit coupling, a narrow gap in r²SCAN+rVV10 of a compound of Sb, Te, Hg or Tl can be too wide as well as too narrow."], "values": {"gap_slope_with_pressure_meV_per_GPa": -68.4, "gap_slope_with_log_volume_eV": 2.26, "least_direct_gap_slope_with_log_volume_eV": 2.04, "hydrostatic_bulk_modulus_GPa": 33.0}, "structure": {"cell": {"a": 3.592, "c": 22.12}, "sites": [["Nb", "3a", 0, 0, 0], ["H", "3a", 0, 0, 0.333], ["Te", "3a", 0, 0, 0.5791], ["Te", "3a", 0, 0, 0.754]], "relaxed_in": "r²SCAN+rVV10", "starting_structure": "a calculated one from the Alexandria database"}, "ground_state": {"method": "r²SCAN+rVV10", "program": "dft", "energy_above_hull_meV_per_atom": 0, "band_gap_eV": 1.17, "band_gap_with_spin_orbit_eV": 1.13, "magnetic_order": "none"}, "notes_on_the_results": {"notes": ["With 2% less and more volume (steps of 0.02 in ln V), and the shape and atoms relaxed, the pressure changes by +0.74 and −0.58 GPa, which is a bulk modulus of 33.0 GPa. Each 1% of volume changes a by 0.12% and c by 0.76%.", "The r²SCAN+rVV10 gap changes by −44 meV when squeezed and by +46 meV when stretched, so dE/d ln V is 2.26 eV and dE/dP is −68.4 meV per GPa.", "The least direct gap changes by −41 meV when squeezed and by +41 meV when stretched, so its dE/d ln V is 2.04 eV and its dE/dP is −61.8 meV per GPa."]}, "run_times": {"this_property": ["r²SCAN+rVV10 relaxation in a fixed cell, 5 runs (4 atoms, 512 k-points): from 13 s (1 step) to 26 s (4 steps) on 4 vCPUs (Intel Xeon), summing to 88 s.", "r²SCAN+rVV10 single point with band energies, 3 runs (4 atoms, bands at 37 k-points): from 6 s (100 k-points) to 7 s (128 k-points) on 4 vCPUs (Intel Xeon), summing to 19 s.", "Together these used 7.1 vCPU-minutes."]}}